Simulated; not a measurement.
{"formula": "VNi3Pt3", "space_group": "P6_3/m", "property": "magnetic ground state among collinear orders", "method": {"name": "r²SCAN", "program": "dft", "known_error": "On metals of V to Ni other than oxides and halides in our tests, it told rightly whether a magnet has a net moment or is an antiferromagnet in 82 of 96, made strong magnets' net moments 14% too large on average, and gave moments to 13 of 22 that have no magnetic order. Its competing phases and elements may have used any of our builds. Put on one zero, their energies agreed within 0.13 meV per atom in nine of ten, but about one magnetic run in fifty ended in another state."}, "notes": ["The moments are spins alone, and a site's is that within a sphere whose radius is about 0.4 of its atom's shortest bond.", "The values with spin–orbit coupling rest on a further run, with no atom moved and the spins started along c. All the others leave it out.", "Moments that are too large can reverse the polarisation's sign, as they do in iron.", "In our tests r²SCAN made most magnetic metals' net moments too large, a few by over half. A weak moment can be several times too large, and even a large one may not be real."], "caution": "Some of these results are doubtful; see the notes after them.", "structure": {"cell": {"a": 7.028, "c": 4.263}, "sites": [["V", "2c", "1/3", "2/3", 0.25], ["Ni", "6h", 0.0456, 0.2278, 0.25], ["Pt", "6h", 0.4554, 0.3677, 0.25]], "relaxed_in": "r²SCAN", "starting_structure": "a calculated one from the Alexandria database"}, "values": {"magnetic_order": "ferrimagnetic", "kind_of_order_is_decided_in_this_method": true, "net_moment_μB_per_formula_unit": 2.0, "magnetisation_T": 0.26, "site_moments_μB": {"V": -0.52, "Ni": 0.77, "Pt": 0.16}, "spin_polarisation_at_fermi_level_percent": -54, "with_spin_orbit": {"sizes_of_spin_moments_μB": {"V": 0.41, "Ni": 0.75, "Pt": 0.15}, "net_spin_moment_μB_per_formula_unit": 2.03}, "without_it_on_the_same_k_points": {"sizes_of_spin_moments_μB": {"V": 0.48, "Ni": 0.77, "Pt": 0.15}, "net_spin_moment_μB_per_formula_unit": 2.04}, "list_of_orders": [{"order": "the ground state's order (spins opposed in none of the Ni–Ni pairs at 2.54 Å, none at 2.59 Å, all of the Ni–V pairs at 2.71 Å and none of the Ni–Ni pairs at 4.70 Å)", "energy_meV_per_magnetic_atom": 0}, {"order": "spins opposed in none of the Ni–Ni pairs at 2.54 Å, half at 2.59 Å, none of the Ni–V pairs at 2.71 Å and 1/4 of the Ni–Ni pairs at 4.70 Å", "energy_meV_per_magnetic_atom": 9.0}, {"order": "spins opposed in none of the Ni–Ni pairs at 2.54 Å, none at 2.59 Å and 2/3 at 4.70 Å (0.1 μB on V)", "energy_meV_per_magnetic_atom": 9.2}]}, "ground_state": {"method": "r²SCAN", "program": "dft", "energy_above_hull_meV_per_atom": 40}, "notes_on_the_results": {"notes": ["By their coarse meshes of k-points, the list's energies can be several meV off.", "The polarisation is averaged over about 0.1 eV, and is negative since it favours the minority spin.", "Spins are parallel out to 2.59 Å, and opposed in all of the Ni–V pairs at 2.71 Å and in none of the Ni–Ni pairs at 3.63 Å.", "This is the lowest state found from 33 collinear starts. The list's distances and energies, per V or Ni atom, are from rougher runs with fewer k-points, on the structure relaxed from parallel spins. Some spins of a parallel start turned over by themselves, so there is no relaxed parallel state to compare with. The list leaves out further states, from +26 up."]}}